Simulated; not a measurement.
{"formula": "GaF3", "space_group": "R-3c", "property": "point defect", "of": {"defect": "interstitial Li"}, "method": {"name": "r²SCAN supercell at one k-point, searched from several starting structures in PBEsol, corrected for its size, and set against HSE06's band edges", "program": "VASP 6.6.1, with our DFT code for the band edges and the permittivity, and pydefect 0.10.1 for the correction"}, "notes": ["Charges from +1 to −1 were calculated, in a supercell of 64 atoms whose images lie 9.9 Å apart. There, at one mean-value k-point, away from Γ, VASP relaxed six defect structures with PBEsol, and then, with r²SCAN, the best at each charge that the defect held. A relaxation stops, often at its first step in the second functional, once it is predicted to gain under 4 meV more in the first or 8 meV in the second, and that gain is counted. One that runs out of steps may have up to 50 meV left. The size correction (after Kumagai and Oba) uses a static permittivity of 5.8 to 6.6 by axis.", "Only its likeliest places were calculated, so a lower one may have been missed. Only the nearest neighbours are listed, so longer bonds may be left out. HSE06 often makes so wide a gap too narrow, by a few tenths of an eV or, in the widest, by over 2 eV, so levels may lie further from one edge or both than is given, and one just inside the true gap may be missed. The edges' error also passes into the formation energies of charged states, and of those with a shallow or localised carrier.", "The remaining notes are on the crystal's structure and ground state.", "The gap of a halide in r²SCAN is typically 25 to 35% too narrow, by our tests."], "caution": "Some of these results are doubtful; see the notes after them.", "structure": {"cell": {"a": 4.936, "c": 13.1}, "sites": [["Ga", "6b", 0, 0, 0], ["F", "18e", 0.3805, 0, 0.25]], "relaxed_in": "r²SCAN", "starting_structure": "a measured one from the Crystallography Open Database"}, "values": {"host_band_gap_eV": 7.75, "stable_charges": [1, 0], "further_charges_may_be_stable": true, "transition_levels": [{"charges": "+1/0", "above_valence_band_eV": null, "below_conduction_band_eV": null}], "formation_energy_with_fermi_level_at_valence_band_top_eV": {"+1": -5.54, "0": null}, "formation_energy_with_fermi_level_in_mid_gap_eV": -1.67, "growth_for_these_energies": {"favours_the_defect": "most", "chemical_potentials_from_elements_at_0_K_eV": {"Li": -2.6}, "in_equilibrium_with": ["elemental Ga", "solid LiGaF₄ (structure by analogy)"]}, "unpaired_electrons": {"+1": 0, "0": 1}}, "ground_state": {"method": "r²SCAN", "program": "our DFT code", "energy_above_hull_meV_per_atom": 0, "magnetic_order": "none"}, "notes_on_the_results": {"notes": ["Aligned by the mean electrostatic potential, HSE06's valence-band top lies 1.13 eV below r²SCAN's, and its conduction-band bottom 0.41 eV above r²SCAN's, whose gap is 6.21 eV with the supercell's settings. Unless it is said below, a deep level stays put while those edges move, so its depth changes by that edge's shift.", "It isn't known whether the defect can turn negative.", "At a charge of +1, it has 6 F at 1.93 to 2.12 Å. At a charge of 0 the defect has the localised electron. 52% of its orbital is on one Ga, with 20% in all on three F nearby. The Ga's 6 bonds to F, of 1.87 to 1.94 Å, lengthen by between 0.13 and 0.23 Å.", "From its element at 0 K, whatever else that would form, it costs 2.60 eV less.", "The following capture's numbers are only for information, and aren't settled, since the energy of one of its two charges isn't. At a charge of 0 the defect can capture a hole from the valence-band top, which frees 6.94 eV. The atoms then move, by 2.7 amu^½ Å in mass-weighted distance, and give 2.07 eV to phonons, so the emission peaks at 4.87 eV. Of that relaxation, 0.51 eV is the correction for the cell's size, mostly for the ions' polarisation beyond it. The motion and its forces are only those within the cell. By the forces that set off that motion, the phonons' mean energy is 59 meV, and so the Huang–Rhys factor is 35. That makes the band 0.83 eV wide at half its height in the cold, and 0.91 eV at 300 K. The two states' parabolas cross 2.9 eV up, which is the classical barrier to capture without light. Any error in HSE06's gap passes into these energies.", "At a charge of 0 the electron is loosely trapped. In our tests such ones came out up to 1.1 eV deeper than in HSE06, so that charge's energy and levels aren't settled.", "These numbers aren't settled, and are only for information. With the Fermi level at the valence-band top, the formation energy came out at 1.40 eV at a charge of 0. A localised carrier's energy is from an orbital of the distorted cell without it, and moves with its band edge from r²SCAN to HSE06. Counted from the valence-band top, the runs put the level (+1/0) at 6.94 eV.", "F₂ is taken as no richer than at 1000 K and 1 bar, and all else is at 0 K. With the Fermi level less than 5.54 eV above the valence-band top its energy is below zero, so it would form until it had pushed the Fermi level back."], "on_the_method": {"known_error": "This sort of defect wasn't checked systematically, but donors' levels deeper than 0.1 eV were 0.4 eV from measured ones on average, and anion vacancies' 0.6 eV; formation energies were 0.5 eV off for Schottky and Frenkel pairs, nearly all in halides, and a like calculation of neutral oxygen vacancies was 0.8 eV off."}}, "run_times": {"this_property": ["Our DFT code, r²SCAN single point (8 atoms, 100 k-points): 3 s on 4 vCPUs (AMD EPYC 9R45).", "Our DFT code, HSE06 single point with band energies (8 atoms, 4×4×4 k-mesh, bands at 2 k-points): 14 s on 16 vCPUs (Intel Xeon).", "Our DFT code, r²SCAN single point with band energies (8 atoms, 6×6×6 k-mesh, bands at 4 k-points): 5 s on 4 vCPUs (Intel Xeon).", "Our DFT code, r²SCAN DFPT Γ-point phonons, permittivity and Born charges with their ground state (8 atoms, 100 k-points, further k-points of its own for the field's response): 25 s on 4 vCPUs (AMD EPYC).", "pydefect, finite-size charge corrections, 13 runs: 2 to 3 s each on 4 vCPUs (AMD EPYC), summing to 29 s.", "Its runs, timed or not, include those on the perfect crystal, and any on an element, but not those behind its hull of competing phases."]}}